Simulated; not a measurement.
{"formula": "Ca2TeO5", "space_group": "C2/c", "property": "lattice thermal conductivity", "of": {"temperature_K": 600}, "method": {"name": "the phonons' Boltzmann equation with three-phonon, four-phonon and isotope scattering, and wave-like tunnelling between branches, on forces from r²SCAN", "program": "The DFT code, phono3py 4.13 and FourPhonon 1.3, with our own scripts for the force constants", "known_error": "In our test of r²SCAN near 300 K on 7 crystals with such strongly damped phonons, it was typically a factor of 1.4 from the measured value, and mostly too low."}, "notes": ["The crystal is taken as perfectly ordered, and any mixing of its elements on one kind of site, as in a solid solution, would usually lower the conductivity, and greatly if their masses differ widely.", "The conductivity is a mean over directions, for the perfect lattice as it is at 0 K, whether or not that survives to this temperature.", "The force constants were fitted to the forces in 86 randomly displaced supercells, with Born charges found by perturbation theory with r²SCAN.", "The strongest bonds set the cubic forces' share, which says little of a loosely held atom.", "The carriers' medians are weighted by the heat that each mode carries, and that of the free path needn't be the product of the other two. These medians follow whichever modes still carry the heat, so more scattering can raise them.", "Branches are counted from the lowest at each wavevector.", "The phonons' mesh has 378 wavevectors, and a listed mode's share of the heat is that of all its equivalent wavevectors together. The modes nearest Γ also stand for the longer waves that the mesh misses, so their shares, and those of the lowest frequencies, depend on the mesh.", "Tunnelling between branches is in the conductivity, and is left out of the shares of the heat and of the medians.", "An element's sites are numbered in the order in which the structure lists them.", "Wavevectors q are in the reciprocal axes of the conventional cell.", "The values leave out spin–orbit coupling.", "The remaining notes are on the crystal's structure and ground state.", "The gap in r²SCAN is typically 20 to 30% too narrow, by our tests."], "caution": "Some of these results are doubtful; see the notes after them.", "values": {"conductivity_W_per_m_K": 2.5, "conductivity_by_axis_W_per_m_K": {"a": 2.3, "b": 2.3, "c": 3.1}, "principal_conductivities_W_per_m_K": [2.1, 2.3, 3.1], "isotopically_pure_conductivity_W_per_m_K": 2.5, "conductivity_in_100_nm_grains_W_per_m_K": 2.2, "conductivity_by_axis_within_one_100_nm_grain_W_per_m_K": {"a": 2.1, "b": 1.9, "c": 2.8}, "frequency_below_which_heat_is_carried_in_100_nm_grains_cm-1": {"50%": 80, "90%": 378}, "percent_of_heat_by_the_lowest_three_branches_in_100_nm_grains": 61, "lattice_thermal_diffusivity_mm2_per_s": 0.83, "isochoric_heat_capacity_MJ_per_m3_K": 3.0, "heat_carriers": {"median_free_path_nm": 10, "median_speed_km_per_s": 3.3, "median_lifetime_ps": 2.4, "percent_of_heat_capacity_that_carries_half_the_heat": 0.68}, "frequency_below_which_heat_is_carried_cm-1": {"50%": 70, "90%": 335}, "percent_of_heat_by_frequency_cm-1": {"0 to 100": 65, "100 to 200": 17, "200 to 300": 6, "300 to 400": 4, "400 to 500": 3, "500 to 600": 1, "over 600": 4}, "percent_of_heat_by_branch": {"1": 18, "2": 30, "3": 18, "4": 5, "5": 3, "6": 1, "7 to 48": 24}, "modes_that_carry_the_most_heat": [{"branch": 2, "at": "q = (0, 1/9, 1/7)", "equivalent_wavevectors": 4, "frequency_cm-1": 44, "speed_km_per_s": 4.3, "lifetime_ps": 12, "percent_of_heat": 3.7}, {"branch": 3, "at": "q = (0, 1/9, 0)", "equivalent_wavevectors": 2, "frequency_cm-1": 40, "speed_km_per_s": 5.8, "lifetime_ps": 12, "percent_of_heat": 3.4}, {"branch": 2, "at": "q = (0, 0, 1/7)", "equivalent_wavevectors": 2, "frequency_cm-1": 34, "speed_km_per_s": 4.4, "lifetime_ps": 13, "percent_of_heat": 2.8}, {"branch": 3, "at": "q = (0, 0, 1/7)", "equivalent_wavevectors": 2, "frequency_cm-1": 55, "speed_km_per_s": 7.0, "lifetime_ps": 5.3, "percent_of_heat": 2.7}, {"branch": 2, "at": "q = (1/3, 1/9, −1/7)", "equivalent_wavevectors": 4, "frequency_cm-1": 49, "speed_km_per_s": 4.3, "lifetime_ps": 7.4, "percent_of_heat": 2.7}, {"branch": 3, "at": "q = (0, 1/9, 1/7)", "equivalent_wavevectors": 4, "frequency_cm-1": 62, "speed_km_per_s": 6.1, "lifetime_ps": 4.0, "percent_of_heat": 2.5}, {"branch": 2, "at": "q = (0, 1/9, 0)", "equivalent_wavevectors": 2, "frequency_cm-1": 25, "speed_km_per_s": 3.8, "lifetime_ps": 22, "percent_of_heat": 2.5}, {"branch": 1, "at": "q = (0, 1/9, 0)", "equivalent_wavevectors": 2, "frequency_cm-1": 22, "speed_km_per_s": 3.2, "lifetime_ps": 24, "percent_of_heat": 2.0}], "heat_capacity_weighted_anharmonic_linewidth_percent_of_frequency": 5.0, "cubic_forces_at_classical_thermal_displacements_percent_of_harmonic": 19, "four_phonon_percent_of_heat_carrying_phonons_scattering": 12, "tunnelling_percent_of_conductivity": 27}, "structure": {"cell": {"a": 12.021, "b": 5.632, "c": 7.229, "beta": 123.25}, "sites": [["Ca", "8f", 0.1566, 0.48, 0.4923], ["Te", "4a", 0, 0, 0], ["O", "4e", 0, 0.84, 0.25], ["O", "8f", 0.0559, 0.3009, 0.1358], ["O", "8f", 0.1813, 0.0907, 0.6264]], "relaxed_in": "r²SCAN", "starting_structure": "a calculated one from the Open Quantum Materials Database"}, "ground_state": {"method": "r²SCAN", "program": "dft", "energy_above_hull_meV_per_atom": 40, "magnetic_order": "none"}, "notes_on_the_results": {"notes": ["The direction of the lowest principal value lies 7° from the normal to b and c.", "The conductivity would be 10% higher without four-phonon scattering, and unchanged in the relaxation-time approximation.", "Our own correction for the longest sound waves, which phono3py's mesh samples poorly, gives 11% of the conductivity.", "The grains' walls are taken to scatter every phonon. The conductivity in grains includes 0.66 W/(m K) of tunnelling, which was calculated again with the walls' scattering added to the modes' widths. The values by axis within one grain include tunnelling.", "Tunnelling isn't calculated again for the mean values without four-phonon scattering and with one isotope of each element, but is held at 0.66 W/(m K).", "By the fitted force constants, the lowest optical mode at Γ is 92 cm⁻¹, moving the atoms mostly along b, with 46% of its kinetic energy on Ca, 34% on Te and 20% on O (12% on O2); and the lowest mode of the waves that double the cell, at the zone-boundary point q = (1, 0, 0), is 70 cm⁻¹, moving the atoms mostly along c, with 66% of its kinetic energy on Te and 27% on O (12% on O3). A mode can be low because its atoms are heavy, so these shares needn't show which atom is held most loosely.", "At 600 K its phonons are strongly damped. Heat then also shifts their frequencies, which is left out, and can change the value by a third or more.", "A separate calculation of its harmonic spectrum, by frozen waves, found no imaginary mode at its own wavevectors.", "The remaining notes are on the crystal's structure and ground state.", "Another structure of this formula, one built by analogy with a form of Ca₂UO₅, in space group P2_1/c, lies 38 meV per atom below the crystal."]}, "run_times": {"this_property": ["Drawing of randomly displaced supercells: 2 s on 4 vCPUs (AMD EPYC).", "r²SCAN single point, 30 runs: from 17 s (48 atoms, 6 k-points) to 28 s (64 atoms, 4 k-points) on 4 vCPUs (Intel Xeon), summing to 12 min.", "r²SCAN single point, 60 runs: from 7 s (80 atoms, 4 k-points) to 32 s (80 atoms, 2×2×2 k-mesh) on 16 vCPUs (Intel Xeon), summing to 14 min.", "r²SCAN DFPT permittivity and Born charges with their ground state (16 atoms, 48 k-points, further k-points of its own for the field's response): 20 s on 16 vCPUs (Intel Xeon).", "phono3py and FourPhonon, phonon Boltzmann transport with three-phonon scattering and randomly sampled four-phonon processes, after a fit of force constants to given forces (16 atoms, 378 three-phonon q-points): 4.3 min on 16 vCPUs (Intel Xeon).", "Together these used 5.8 vCPU-hours."]}}